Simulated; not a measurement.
{"formula": "PbLa3I3", "space_group": "I4_132", "property": "surface energy and work function", "of": {"face": "(1 1 0)", "termination": "half a plane of La2I4, with PbLa3I3 at 2.28 Å beneath it as cut"}, "method": {"name": "r²SCAN+rVV10 on a slab", "program": "dft", "known_error": "In our r²SCAN tests, work functions were 0.2 eV too low on average and up to 0.7 (37 faces of 16 crystals), and five elements' mean surface energies within 21% of measurement; compounds' are untested."}, "notes": ["The surface stress is rough: in our test on one face of a metal, it went from 0.8 to 1.9 N/m with the mesh and the thickness.", "The cut leaves half of one plane on each side, and a face that ends in a whole plane can have very different values.", "The cut breaks 6.8 La–I (3.33 to 3.35 Å) and 1.7 Pb–La (3.15 Å) bonds per nm², for the two new faces together.", "The slab is bare and stoichiometric. A learned potential (PET-OMat) chose its cut and starting positions, from which r²SCAN+rVV10 relaxed it. A reconstruction may have been missed, and no other thickness was tried.", "The values leave out spin–orbit coupling."], "structure": {"cell": {"a": 12.936}, "sites": [["Pb", "8a", 0.125, 0.125, 0.125], ["La", "24g", 0.125, 0.1184, 0.3684], ["I", "24h", 0.125, 0.3832, 0.8668]], "relaxed_in": "r²SCAN+rVV10", "starting_structure": "a measured one from the Crystallography Open Database", "slab": {"atoms": 56, "thickness_A": 18.3, "surface_cell": {"a": 11.2, "b": 11.2, "gamma": 109.5}}}, "values": {"surface_energy_J_per_m2": 0.51, "work_function_eV": 2.9, "tensile_surface_stress_averaged_over_directions_N_per_m": 0.2, "outer_atoms_move_out_from_slab_middle_A": {"I": {"least": 0.06, "greatest": 0.2}, "La": -0.37}}, "ground_state": {"method": "r²SCAN+rVV10", "program": "dft", "energy_above_hull_meV_per_atom": 0, "magnetic_order": "none"}, "notes_on_the_results": {"notes": ["Another cut of this face gives 0.54 J/m²."]}, "run_times": {"this_property": ["The learned potential PET-OMat, first guess at the structure, which DFT may not use (28 atoms): 8 s on 4 vCPUs (Intel Xeon).", "The learned potential PET-OMat, screening and relaxations of candidate slabs, 3 runs (at most 112 atoms): from 89 s (1 face) to 3.4 min (8 faces) on 16 vCPUs, summing to 6.7 min.", "r²SCAN+rVV10 relaxation in a fixed cell, 4 runs (56 atoms, cell with vacuum): from 69 s (9 k-points, 5 steps) to 3.5 min (8 k-points, 5 steps) on 16 vCPUs (AMD EPYC), summing to 9.7 min.", "r²SCAN+rVV10 single point, 7 runs: from 79 s (56 atoms, 25 k-points, cell with vacuum) to 4.7 min (56 atoms, 15 k-points, cell with vacuum) on 16 vCPUs, summing to 18 min.", "Together these used 9.1 vCPU-hours.", "These runs were for 4 cuts of its faces together."]}}